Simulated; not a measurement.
{"formula": "K4(H6TeO6)(P4O12)·2H2O", "space_group": "C2/c", "property": "surface energy and band edges", "of": {"face": "(1 1 -1)", "terminations": ["H (out of HOP), with O (out of KH2O) at 0.63 Å, O (out of TeO2) at 0.92 Å, KH2 (out of KH2O) at 1.16 Å, 2 O (out of HO3) at 1.48 Å, OP (out of HOP) at 1.75 Å, half a plane of H at 2.05 Å, H at 2.19 Å, K (out of KHO) at 2.45 Å and O at 2.58 Å beneath it as cut", "HO (out of KHO), with half a plane of H at 0.38 Å, O at 0.48 Å, H (out of HOP) at 0.68 Å, HO (out of HO3) at 0.99 Å, O (out of KH2O) at 1.31 Å, TeO (out of TeO2) at 1.57 Å, KH2 (out of KH2O) at 1.84 Å, HO3 at 2.14 Å, OP (out of HOP) at 2.43 Å and O at 2.63 Å beneath it as cut"]}, "method": {"name": "r²SCAN on a slab, with HSE06 for the band edges that are marked so", "program": "dft", "known_error": "In our tests on ten faces, ionisation energies were on average 0.4 eV off in HSE06 and 0.8 in r²SCAN, and up to 1.1 and 1.7 too low (MgO), and seven faces' affinities 0.3 and 0.4 eV off on average, and up to 0.9 and 1.2; the surface energy is untested."}, "notes": ["The band edges are the crystal's own, and leave out the face's states in the gap, which either side may hold.", "The cut isn't flat, but goes round some atoms.", "The cut breaks 12.8 K–O (2.73 to 3.31 Å) bonds per nm², besides 4.5 H···O (1.61 to 1.92 Å) hydrogen bonds, for the two new faces together.", "The slab's two sides differ, so its energy and stress are their means, and any pair of numbers is in the order of the terminations.", "The slab is bare and stoichiometric. A learned potential (PET-OMat) chose its cut and starting positions, from which r²SCAN relaxed it, with its middle held. A reconstruction may have been missed.", "The values leave out spin–orbit coupling.", "The remaining notes are on the crystal's structure and ground state.", "The gap in r²SCAN is typically 20 to 30% too narrow, by our tests."], "caution": "Some of these results are doubtful; see the notes after them.", "structure": {"cell": {"a": 9.714, "b": 11.409, "c": 17.082, "beta": 99.28}, "sites": [["K", "4e", 0, 0.0742, 0.25], ["K", "4e", 0, 0.7071, 0.25], ["K", "8f", 0.1706, 0.3788, 0.5689], ["H", "8f", 0.0274, 0.1576, 0.0954], ["H", "8f", 0.111, 0.3194, 0.9778], ["H", "8f", 0.1317, 0.129, 0.9265], ["H", "8f", 0.1444, 0.1188, 0.5972], ["H", "8f", 0.2205, 0.3266, 0.9226], ["P", "8f", 0.0097, 0.3548, 0.3651], ["P", "8f", 0.2042, 0.4359, 0.2636], ["Te", "4a", 0, 0, 0], ["O", "8f", 0.0354, 0.4032, 0.0626], ["O", "8f", 0.083, 0.2392, 0.3695], ["O", "8f", 0.0987, 0.1052, 0.0775], ["O", "8f", 0.1008, 0.4521, 0.3286], ["O", "8f", 0.1204, 0.0431, 0.925], ["O", "8f", 0.1235, 0.3393, 0.2045], ["O", "8f", 0.1312, 0.2904, 0.9271], ["O", "8f", 0.1306, 0.1228, 0.5383], ["O", "8f", 0.1628, 0.1198, 0.6984], ["O", "8f", 0.2074, 0.4487, 0.7238]], "relaxed_in": "r²SCAN", "starting_structure": "a measured one from the Crystallography Open Database", "slab": {"atoms": 234, "thickness_A": 21.2, "surface_cell": {"a": 7.49, "b": 17.92, "gamma": 99.6}}}, "values": {"mean_surface_energy_J_per_m2": 0.26, "ionisation_energy_eV": [7.24, 7.17], "electron_affinity_eV": [2.53, 2.46], "ionisation_energy_hse06_eV": [8.12, 8.05], "electron_affinity_hse06_eV": [2.18, 2.11], "filled_surface_states_above_valence_top_eV": 0.74, "mean_tensile_surface_stress_averaged_over_directions_N_per_m": 0.1, "outer_atoms_move_out_from_slab_middle_A": [{"H": -0.12}, {"O": 0.05, "H": -0.65}]}, "ground_state": {"method": "r²SCAN", "program": "dft", "energy_above_hull_meV_per_atom": 28, "magnetic_order": "none"}, "notes_on_the_results": {"notes": ["Relaxing moves H atoms by up to 2.0 Å, so the values are of a face that has rearranged, and may no longer end as it was cut."]}, "run_times": {"this_property": ["The learned potential PET-OMat, first guess at the structure, which DFT may not use (78 atoms): 28 s on 4 vCPUs (AMD EPYC).", "The learned potential PET-OMat, screening and relaxations of candidate slabs, 5 runs: from 11 s (at most 128 atoms) to 20 min (at most 200 atoms, 7 faces) on 16 vCPUs, summing to 36 min.", "r²SCAN relaxation in a fixed cell, 6 runs (cell with vacuum): from 2.8 min (78 atoms, 9 k-points, 16 steps) to 7.3 min (156 atoms, 3 k-points, 16 steps) on 16 vCPUs (Intel Xeon), summing to 28 min.", "r²SCAN single point, 14 runs: from 6 s (78 atoms, 18 k-points) to 5.2 min (234 atoms, 6 k-points, cell with vacuum) on 16 vCPUs, summing to 23 min.", "r²SCAN single point with band energies, 5 runs: from 11 s (78 atoms, 9 k-points, bands at 1 k-point) to 13 min (234 atoms, 6 k-points, bands at 17 k-points, cell with vacuum) on 16 vCPUs (Intel Xeon), summing to 27 min.", "HSE06 single point with band energies (78 atoms, 9 k-points, bands at 1 k-point): 58 s on 32 vCPUs (Intel Xeon).", "HSE06 single point, 3 runs (cell with vacuum): from 89 s (78 atoms, 4 k-points) to 7.3 min (156 atoms, 2 k-points) on 16 vCPUs (Intel Xeon), summing to 15 min.", "Together these used 35 vCPU-hours.", "These runs were for 3 cuts of its faces together."]}}